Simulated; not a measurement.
{"formula": "Ta2PtAl", "space_group": "Immm", "property": "optical response and colour of a metal", "method": {"name": "r²SCAN", "program": "dft", "known_error": "In our tests on 21 metals, its reflectance near 633 nm missed the measured one by 4 percentage points in the median, but by 19 to 28 in copper, TiN and AuAl₂, and in an earlier test by 38 in VN."}, "notes": ["The spectrum is that of independent particles, without local fields or spin–orbit coupling. The free electrons' damping isn't calculated, but taken as 0.1 eV. The transitions between bands are smeared by 0.1 eV, and their lifetimes, which would smooth peaks and dips, are left out.", "A reflectance is a flat surface's at normal incidence, and the colour is that of its mirror reflection in daylight. They and ε are means over polarisations. The film is free-standing and has that mean ε, and the sunlight is AM1.5G. The sphere is far smaller than the wavelength, and a value for a range is a mean over photon energy.", "The lowest plasmon is taken as the first energy at which ε₁ rises through zero with an ε₂ under 2, or under 5 if that zero is sharp. The strongest peak of energy loss can lie far higher. Over 8 eV ε₁ often grazes zero, so the plasmon can be many eV wide, and another zero could have counted. Its energy hasn't been tested against measurement."], "values": {"unscreened_plasma_energy_of_free_electrons_eV": 5.76, "least_unscreened_plasma_energy_over_polarisations_eV": 3.47, "polarisation_of_plasmon_and_onset": "along b", "lowest_plasmon_eV": 21.03, "interband_onset_eV": null, "reflectance_percent": {"450 nm": 55, "550 nm": 52, "633 nm": 57, "650 nm": 59}, "permittivity_at_633_nm": {"ε1": -1.8, "ε2": 18}, "interband_ε2": {"0.5 eV": 49, "0.75 eV": 50, "1 eV": 37, "1.25 eV": 34, "1.5 eV": 26, "2 eV": 17, "3 eV": 15, "5 eV": 11}, "plasmonic_quality_−ε1/ε2_at_633_nm": 0.1, "colour_CIELAB": {"L*": 78, "a*": 2, "b*": -1, "C*": 3}, "sunlight_absorbed_by_an_opaque_piece_percent": 39, "daylight_through_a_10_nm_film_percent": 23, "width_of_hyperbolic_range_eV": 0.0, "absorption_of_a_small_sphere_in_water_um2_per_um3": {"400 to 700 nm": 14, "700 to 1350 nm": 3.9}, "mean_interband_ε2_from_800_to_2500_nm": 40}, "structure": {"cell": {"a": 3.448, "b": 4.196, "c": 8.941}, "sites": [["Ta", "4i", 0, 0, 0.2469], ["Pt", "2b", 0, 0.5, 0.5], ["Al", "2d", 0.5, 0, 0.5]], "relaxed_in": "r²SCAN", "starting_structure": "a calculated one from the Alexandria database"}, "ground_state": {"method": "r²SCAN", "program": "dft", "energy_above_hull_meV_per_atom": 86, "magnetic_order": "none"}, "notes_on_the_results": {"notes": ["The free electrons' plasma energy is 5.76 eV (6.4 along a, 6.8 along b and 3.5 along c). The plasmon is given for light polarised along b, where the crystal conducts best. That polarisation's ε₁ first rises through zero at 1.97 eV, but with an ε₂ of 20 that is too damped to count as a plasmon. The lowest zero that is sharp, or has little loss, is the plasmon at 21.03 eV.", "Up to 8 eV, the mean ε₂ of the transitions between bands has a local peak of 57 at 0.6 eV. For light polarised along b, the ε₂ of the transitions between bands is already over 1 at 0.3 eV, the lowest energy that is looked at, so no onset is given. A clear window, in which it stays under 1 just above the plasmon, is looked for only where the plasmon lies under 5 eV.", "At 633 nm, by axis, ε is −12 + 14i along a, −0.31 + 20i along b and 6.8 + 20i along c. Depending on the polarisation, it reflects 68% along a, 54% along b and 49% along c, a contrast of 19 points.", "The absorption of a small sphere of it in water has no strong, clear peak between 0.5 and 5 eV, but rises to 44 μm² per μm³ by 5 eV. The sphere's plasmon needs ε₁ near −3.5 and a small ε₂.", "From 0.60 eV to 2.85 eV, ε₁ is negative for one polarisation and positive for another, and that is the widest of several such stretches. But to count as hyperbolic it has to be larger in size than ε₂ in both, and no such range is 0.05 eV wide. Within that stretch it comes nearest at 1.29 eV, where ε is −34 + 48i along a, −14 + 35i along b and 15 + 22i along c."]}, "run_times": {"this_property": ["r²SCAN single point with independent-particle optics (4 atoms, 960 k-points, 480-point k-mesh for the optics, 61 bands, k·p interpolation between the k-points): 44 s on 4 vCPUs (AMD EPYC)."]}}